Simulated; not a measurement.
{"formula": "La2NiGa2", "space_group": "C2/m", "property": "Bader charges", "method": {"name": "r²SCAN, with Bader's analysis of the density", "program": "our DFT code", "known_error": "In our tests on over 100 crystals, our DFT code's and VASP's mean charges of an element differed by 0.01 e in the median, and by about 0.3 e at most, in perchlorates, where our DFT code's match a calculation with all the electrons."}, "notes": ["Sites are numbered by element in the order of the structure's list, and are given only where an element's atoms differ by 0.05 e or more.", "A Bader charge is not an oxidation state: in a salt it's usually smaller, and in an alloy it also counts how the atoms share the space.", "Our own script averages the atoms' charges, and gives any maximum of the density on a bond between two like atoms of a non-metal or metalloid to those atoms.", "Electrons between the atoms, as in an electride, count as an atom's unless the density has a maximum there."], "structure": {"cell": {"a": 11.765, "b": 3.869, "c": 11.797, "beta": 116.64}, "sites": [["La", "4i", 0.0974, 0, 0.3835], ["La", "4i", 0.2792, 0, 0.8567], ["Ni", "4i", 0.4382, 0, 0.1996], ["Ga", "4i", 0.0298, 0, 0.91], ["Ga", "4i", 0.3839, 0, 0.3874]], "relaxed_in": "r²SCAN", "starting_structure": "a calculated one from the Alexandria database"}, "values": {"mean_charges_e": {"La": 1.31, "Ni": -0.89, "Ga": -0.86}, "charges_of_unlike_sites_e": {"La1": 1.23, "La2": 1.38, "Ga1": -0.71, "Ga2": -1.02}, "mean_basin_volumes_Å3": {"La": 24.8, "Ni": 19.6, "Ga": 25.4}}, "ground_state": {"method": "r²SCAN", "program": "our DFT code", "energy_above_hull_meV_per_atom": 70, "magnetic_order": "none"}, "run_times": {"this_property": ["Our DFT code, r²SCAN single point with Bader charges (10 atoms, 432 k-points): 25 s on 16 vCPUs (AMD EPYC)."]}}